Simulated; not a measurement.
{"formula": "Sc4CuGa3", "space_group": "Pmm2", "property": "plasma frequency and Fermi velocity", "method": {"name": "r²SCAN", "program": "The DFT code and BoltzTraP2 26.3.1", "known_error": "In our tests on 28 metals, its plasma frequencies missed the measured ones by 13% in the median and were mostly too high, most of all in the magnets Fe and FeSn, at 1.7 and 2.6 times the measured."}, "notes": ["BoltzTraP2 interpolated the bands from 1540 irreducible k-points. The sums over the Fermi surface are at 300 K, without spin–orbit coupling. The plasma frequency is Drude's, unscreened. All electrons are taken to have one mean free path λ, which isn't calculated. Correlations that make electrons heavier are left out.", "These are the figures of the magnetic order that is given, and can change much with that order."], "caution": "The crystal's structure or ground state is in some doubt; see the notes after the results.", "values": {"plasma_frequency_eV": 3.36, "rms_fermi_velocity_1e5_m_per_s": 3.56, "resistivity_times_mean_free_path_1e-16_ohm_m2": 16.7, "lowest_plasma_frequency_eV": 2.17, "highest_plasma_frequency_eV": 4.54, "resistivity_times_mean_free_path_along_best_axis_1e-16_ohm_m2": 10.2, "resistivity_times_mean_free_path_along_worst_axis_1e-16_ohm_m2": 38.1, "spin_polarisation_of_current_percent": 8}, "structure": {"cell": {"a": 3.506, "b": 4.137, "c": 10.479}, "sites": [["Sc", "1a", 0, 0, 0], ["Sc", "1b", 0, 0.5, 0.3105], ["Sc", "1c", 0.5, 0, 0.5147], ["Sc", "1d", 0.5, 0.5, 0.8029], ["Cu", "1a", 0, 0, 0.7302], ["Ga", "1b", 0, 0.5, 0.5847], ["Ga", "1c", 0.5, 0, 0.233], ["Ga", "1d", 0.5, 0.5, 0.081]], "relaxed_in": "r²SCAN", "starting_structure": "a calculated one from the Alexandria database"}, "ground_state": {"method": "r²SCAN", "program": "dft", "energy_above_hull_meV_per_atom": 53, "magnetic_order": "ferromagnetic", "kind_of_order_is_decided_in_this_method": false}, "notes_on_the_results": {"notes": ["The plasma frequency is 4.54 eV along a, 2.92 along b and 2.17 along c, with a root mean square of 3.36.", "The resistivity times λ is 10.2 × 10⁻¹⁶ Ω m² along a, 18.1 along b and 38.1 along c, with a harmonic mean of 16.7.", "The mean plasma frequency is 2.46 eV for the majority spin and 2.28 eV for the minority spin, which add in squares. In these sums the two spins have 0.39 and 0.26 states per eV and atom, with root-mean-square velocities of 3.39 and 3.79 × 10⁵ m/s. With one relaxation time, the current's spin polarisation is 8%, in favour of the majority spin.", "The remaining notes are on the crystal's structure and ground state.", "Another structure of this formula, one from Alexandria in space group R-3m, lies 5 meV per atom below the crystal.", "The magnetic order is undecided, since a rougher run with opposed spins, which are slight within the atomic spheres, ended near or below parallel spins and wasn't followed up. DFT often gives a metal weak moments that the real one lacks, so this one's may not be real."]}, "run_times": {"this_property": ["r²SCAN single point with band energies, 8 runs (8 atoms, 560 k-points, spin-polarised): from 32 s (bands at 100 k-points) to 65 s (bands at 770 k-points) on 16 vCPUs, summing to 6.5 min.", "BoltzTraP2, band interpolation and Boltzmann transport, 4 runs (8 atoms, 16 bands): from 5 s (100 irreducible k-points) to 15 s (1,540 irreducible k-points) on 4 vCPUs (Intel Xeon), summing to 32 s.", "Together these used 1.8 vCPU-hours."]}}